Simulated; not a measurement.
{"formula": "LiTlNbF6", "space_group": "P-31c", "property": "refractive index and optical absorption", "method": {"name": "r²SCAN by independent particles, moved to HSE06's gap, without excitons, local fields, phonons or spin–orbit coupling", "program": "dft", "known_error": "We have no test on magnets, and in our tests on 54 other crystals with direct gaps over 1.2 eV, it missed the refractive index measured below the gap by 3% on average."}, "notes": ["Spin–orbit coupling, which is left out, may change the gap and this spectrum.", "The onsets share the error of HSE06's gap. In our one test on a magnet of a 4d or 5d metal HSE06's gap was about 2 eV wider than the measured one, and in 44 magnetic insulators of 3d metals it missed by 0.7 eV on average.", "The remaining notes are on the crystal's structure and ground state.", "r²SCAN can choose the wrong magnetic order, or give one to a crystal that really has none."], "caution": "Some of these results are doubtful; see the notes after them.", "structure": {"cell": {"a": 5.408, "c": 11.929}, "sites": [["Li", "2c", "1/3", "2/3", 0.25], ["Tl", "2b", 0, 0, 0], ["Nb", "2d", "2/3", "1/3", 0.25], ["F", "12i", 0.0044, 0.3783, 0.661]], "relaxed_in": "r²SCAN", "starting_structure": "a calculated one from the Alexandria database"}, "values": {"refractive_index_at_long_wavelengths": 1.56, "electronic_permittivity": 2.44, "refractive_index_at_589_nm": 1.58, "birefringence_at_long_wavelengths": 0.006, "birefringence_at_589_nm": 0.008, "abbe_number": null, "onset_of_direct_absorption_at_1_per_μm_eV": 6.24, "onset_above_band_gap_eV": 3.84, "onset_of_direct_absorption_at_10_per_μm_eV": 6.36, "direct_absorption_at_589_nm_per_μm": 0, "efficiency_of_an_ideal_solar_cell_0.5_μm_thick_by_direct_absorption_percent": 1.5}, "ground_state": {"method": "r²SCAN", "program": "dft", "energy_above_hull_meV_per_atom": 42, "magnetic_order": "ferromagnetic", "kind_of_order_is_decided_in_this_method": false}, "notes_on_the_results": {"notes": ["Every transition is moved up by 1.54 eV, which makes the least direct gap 2.40 eV, as in HSE06. That is also its band gap.", "The transition across r²SCAN's least direct gap, at M, is forbidden or nearly so: its Kane energy 2|p|²/m is under 0.01 eV. No transition at that point up to 3.0 eV higher has a mean Kane energy of 1 eV.", "Direct absorption that is under 1 per μm, but can still matter in a thick piece, begins at the least direct gap of 2.40 eV.", "The polarisations' onsets lie close together: their spread, from where one reaches 1 per μm to where all do, is 0.03 eV.", "Up to 9 eV, the mean ε₂, smoothed by 0.1 eV, has peaks of 0.70 at 6.5 eV and 0.65 at 6.9 eV.", "The mean index doesn't rise from 656 nm to 486, where it is 1.58 and 1.57, so it has no Abbe number.", "Sunlight (AM1.5G) offers 7.5 mA/cm² above the band gap of 2.40 eV, of which a film 500 nm thick on a mirror, with no reflection at its front, absorbs 0.8. With only the radiative loss of a perfect absorber with that gap, a film's efficiency would be 1.5%. That is as uncertain as the absorption near the edge.", "The shift exceeds the gap that it corrects, so the strength of the absorption near the edge is uncertain. Where that absorption is strong, the index is uncertain too, even at long wavelengths. In a magnet one shift for all transitions is crude, and those within an ion's own shell, which colour many such crystals, are missing. With Tl, spin–orbit coupling could lower the edge by anything from almost nothing to about 1.2 eV, and no value from this spectrum is corrected for that. If p, d or f levels of Tl form a band edge, spin–orbit coupling mixes them, which can brighten a weak or forbidden transition, though not one that parity forbids.", "The remaining notes are on the crystal's structure and ground state.", "The magnetic order is undecided, since the lowest states are too close to rank with confidence.", "Without a U, the gap in r²SCAN of a compound with moments on an open d shell can be several times too narrow."]}, "run_times": {"this_property": ["HSE06 single point (18 atoms, 32 k-points, spin-polarised): 51 s on 16 vCPUs (Intel Xeon).", "r²SCAN single point with independent-particle optics (18 atoms, 150 k-points, 75-point k-mesh for the optics, 144 bands, k·p interpolation between the k-points, spin-polarised): 53 s on 16 vCPUs (Intel Xeon).", "r²SCAN single point with independent-particle optics (18 atoms, 150 k-points, 1 k-point for the optics, 35 empty bands, spin-polarised): 36 s on 16 vCPUs (Intel Xeon).", "Together these used 37 vCPU-minutes."]}}